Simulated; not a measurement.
{"formula": "Y4CoRu", "space_group": "C2/c", "property": "Bader charges", "method": {"name": "r²SCAN, with Bader's analysis of the density", "program": "our DFT code", "known_error": "In our tests on over 100 crystals, our DFT code's and VASP's mean charges of an element differed by 0.01 e in the median, and by about 0.3 e at most, in perchlorates, where our DFT code's match a calculation with all the electrons."}, "notes": ["Sites are numbered by element in the order of the structure's list, and are given only where an element's atoms differ by 0.05 e or more.", "A Bader charge is not an oxidation state: in a salt it's usually smaller, and in an alloy it also counts how the atoms share the space.", "Our own script averages the atoms' charges, and gives any maximum of the density on a bond between two like atoms of a non-metal or metalloid to those atoms.", "Electrons between the atoms, as in an electride, count as an atom's unless the density has a maximum there.", "The remaining notes are on the crystal's structure and ground state.", "r²SCAN puts the magnetic metals Cr, Fe and Co too low in energy beside many of their compounds, so one that has been made can seem unstable, most of all where that element is among its competing phases.", "r²SCAN can give a metal moments that are too large, or that the real one lacks, and can choose the wrong order."], "caution": "The crystal's structure or ground state is in some doubt; see the notes after the results.", "values": {"mean_charges_e": {"Y": 1.24, "Co": -2.09, "Ru": -2.88}, "charges_of_unlike_sites_e": {"Y1": 1.27, "Y2": 1.21}, "mean_basin_volumes_Å3": {"Y": 20.2, "Co": 27.9, "Ru": 39.5}}, "structure": {"cell": {"a": 8.916, "b": 12.958, "c": 6.284, "beta": 125.38}, "sites": [["Y", "8f", 0.1322, 0.1779, 0.0995], ["Y", "8f", 0.1983, 0.4389, 0.2639], ["Co", "4e", 0, 0.0013, 0.25], ["Ru", "4e", 0, 0.6353, 0.25]], "relaxed_in": "r²SCAN", "starting_structure": "a calculated one from the Alexandria database"}, "ground_state": {"method": "r²SCAN", "program": "our DFT code", "energy_above_hull_meV_per_atom": 72, "magnetic_order": "ferrimagnetic", "kind_of_order_is_decided_in_this_method": false}, "notes_on_the_results": {"notes": ["The remaining notes are on the crystal's structure and ground state.", "The magnetic order is undecided, since the lowest states are too close to rank with confidence."]}, "run_times": {"this_property": ["Our DFT code, r²SCAN single point with Bader charges (12 atoms, 336 k-points, spin-polarised): 1.8 min on 16 vCPUs (AMD EPYC)."]}}